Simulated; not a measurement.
{"formula": "Pd3Se", "space_group": "Immm", "property": "relaxed structure and formation energy", "method": {"name": "r²SCAN", "program": "dft", "known_error": "On compounds other than oxides and halides in our tests, it missed measured formation enthalpies by 0.06 eV per atom and volumes by 1.6% on average. Its competing phases and elements may have used any of our builds. Put on one zero, their energies agreed within 0.13 meV per atom in nine of ten, but about one magnetic run in fifty ended in another state."}, "notes": ["A learned potential took the relaxation's first steps, and DFT finished it. No distortion of lower symmetry was looked for, except any that an order of spins or orbitals brings, so the crystal may be unstable against one.", "The hull is built from a list of measured and predicted phases of these elements, in the same method. Most of those were relaxed by a learned potential and then loosely by DFT, which in a few left the potential's cell as it was.", "In our tests the cohesive energies of 22 transition metals missed by 0.4 eV per atom on average, and a compound carries its elements' errors in proportion.", "The states at the Fermi level are averaged over about 0.1 eV.", "A label such as Pd1 counts that element's sites, in the structure's order.", "The formation energy is relative to fcc Pd (ferromagnetic in r²SCAN, unlike the real metal; the moments lower that metal by about 10 meV per Pd atom) and trigonal Se."], "structure": {"cell": {"a": 3.201, "b": 4.404, "c": 8.944}, "sites": [["Pd", "2a", 0, 0, 0], ["Pd", "4j", 0.5, 0, 0.2789], ["Se", "2c", 0.5, 0.5, 0]], "relaxed_in": "r²SCAN", "before_relaxation": {"source": "a calculated one from the Alexandria database", "space_group": "Immm", "cell": {"a": 3.186, "b": 4.47, "c": 9.059}, "sites": [["Pd", "2a", 0, 0, 0], ["Pd", "4j", 0.5, 0, 0.2772], ["Se", "2c", 0.5, 0.5, 0]]}}, "values": {"formation_energy_eV_per_atom": -0.096, "energy_above_hull_meV_per_atom": 117, "cohesive_energy_eV_per_atom": 3.8, "band_gap_eV": 0.0, "states_at_fermi_level_per_eV_per_atom": 0.73, "unenhanced_sommerfeld_coefficient_mJ_per_K2_per_mol_of_atoms": 1.72, "density_g_per_cm3": 10.49, "volume_Å3_per_atom": 15.76, "magnetic_order": "none", "dimensions_of_bonding": 3, "is_polar": false, "nearest_neighbours_Å": {"Pd–Se": 2.54}, "neighbours": {"Pd1": "4 Se at 2.72 Å and 10 Pd (8 at 2.96 and 2 at 3.20 Å)", "Pd2": "2 Se at 2.54 Å and 8 Pd (4 at 2.77 and 4 at 2.96 Å) [2 more Se at 3.33 Å]", "Se": "8 Pd (4 at 2.54 and 4 at 2.72 Å) [SePd₈ cube]"}, "lowest_mixture_of_other_formulas": [{"formula": "Pd4Se", "space_group": "P-42_1c", "share_of_atoms": 0.694, "formation_energy_eV_per_atom": -0.174, "structure_is_from": "the Materials Project"}, {"formula": "Pd7Se4", "space_group": "P2_12_12", "share_of_atoms": 0.306, "formation_energy_eV_per_atom": -0.302, "structure_is_from": "the Materials Project"}], "energy_above_that_mixture_meV_per_atom": 117}, "notes_on_the_results": {"notes": ["Through its 4 Se, Pd1 shares edges with 8 Pd, and corners with 12 Pd (Pd–Se–Pd 112 to 180°). Through its 2 Se, Pd2 shares edges with 3 Pd, and corners with 8 Pd (Pd–Se–Pd 78 to 180°).", "Another structure of this formula, one built by analogy with a form of Pd₃S, in space group Cmcm, lies 97 meV per atom below the crystal. That structure has a formation energy of −0.193 eV per atom and 16.7 Å³ per atom, and is listed with 8 atoms in its primitive cell. On its own mesh of k-points, that structure's gap is zero in r²SCAN.", "No lower state came from starting with parallel spins."]}, "run_times": {"relaxation_and_ground_state": ["The learned potential PET-MAD, first guess at the structure, which DFT may not use (4 atoms): 13 s on 4 vCPUs (AMD EPYC).", "r²SCAN single point, 4 runs (4 atoms): from 7 s (135 k-points, spin-polarised) to 11 s (480 k-points, spin-polarised, light settings) on 4 vCPUs (AMD EPYC), summing to 35 s.", "r²SCAN relaxation (4 atoms, 648 k-points, 6 steps): 14 s on 4 vCPUs (AMD EPYC).", "r²SCAN relaxation (4 atoms, 3,456 k-points, 5 steps): 13 s on 16 vCPUs (AMD EPYC).", "r²SCAN single point with band energies (4 atoms, 768 k-points, bands at 503 k-points): 22 s on 4 vCPUs (AMD EPYC).", "Together these used 9.1 vCPU-minutes."]}}